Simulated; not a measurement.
{"formula": "C14H8BrFe2NO6S2", "space_group": "P-1", "property": "electric field gradients and quadrupole couplings", "method": {"name": "r²SCAN+rVV10", "program": "dft", "known_error": "In our tests on 74 crystals, 83 quadrupole couplings of various elements lay typically 10% from the measured ones, and within 25% four times in five, though small ones can be far off."}, "notes": ["The gradients are for atoms at rest. Vzz is the tensor's principal value of largest size. A coupling is the size of eQVzz/h, for the isotope's tabulated quadrupole moment Q (Stone, IAEA, INDC(NDS)-0833, 2021). A site's number counts its element's sites in the structure's order.", "Our tests had no ²H, and no ¹⁴N in a molecule. Where water or a CH₃, NH₃ or NH₄ group turns, a measured coupling is an average, and can be far smaller."], "caution": "Some of these results are doubtful; see the notes after them.", "structure": {"cell": {"a": 7.504, "b": 10.744, "c": 11.168, "alpha": 73.6, "beta": 85.53, "gamma": 80.83}, "sites": [["N", "2i", 0.1134, 0.1681, 0.085], ["H", "2i", 0.0419, 0.3193, 0.8552], ["H", "2i", 0.0908, 0.9802, 0.1957], ["H", "2i", 0.1767, 0.9587, 0.8322], ["H", "2i", 0.1786, 0.3505, 0.9831], ["H", "2i", 0.2312, 0.6584, 0.2588], ["H", "2i", 0.2929, 0.0396, 0.2093], ["H", "2i", 0.3544, 0.2447, 0.0736], ["H", "2i", 0.4427, 0.9402, 0.9489], ["Fe", "2i", 0.0827, 0.6837, 0.6858], ["Fe", "2i", 0.2336, 0.2407, 0.3835], ["C", "2i", 0.0456, 0.8188, 0.9781], ["C", "2i", 0.0656, 0.7349, 0.0992], ["C", "2i", 0.092, 0.5332, 0.6512], ["C", "2i", 0.1476, 0.0667, 0.1972], ["C", "2i", 0.177, 0.184, 0.5446], ["C", "2i", 0.1841, 0.893, 0.9256], ["C", "2i", 0.2087, 0.2763, 0.0706], ["C", "2i", 0.2128, 0.7461, 0.5495], ["C", "2i", 0.2194, 0.7226, 0.1649], ["C", "2i", 0.2549, 0.6449, 0.7959], ["C", "2i", 0.3262, 0.3743, 0.4045], ["C", "2i", 0.338, 0.8815, 0.9916], ["C", "2i", 0.3558, 0.7956, 0.1102], ["C", "2i", 0.4376, 0.1405, 0.3667], ["O", "2i", 0.0913, 0.4366, 0.6264], ["O", "2i", 0.1345, 0.1518, 0.6483], ["O", "2i", 0.2926, 0.7883, 0.4593], ["O", "2i", 0.37, 0.6129, 0.8647], ["O", "2i", 0.3895, 0.4609, 0.4147], ["O", "2i", 0.4326, 0.9284, 0.6451], ["S", "2i", 0.0557, 0.1064, 0.3443], ["S", "2i", 0.1621, 0.3687, 0.1905], ["Br", "2i", 0.4341, 0.219, 0.7991]], "relaxed_in": "r²SCAN+rVV10", "starting_structure": "a measured one from the Crystallography Open Database"}, "values": {"sites": {"N": {"Vzz_1e21_V_per_m2": -11.0, "asymmetry": 0.03, "isotope": "14N", "quadrupole_coupling_size_MHz": 5.46, "highest_NQR_line_MHz": 4.13}, "H1": {"Vzz_1e21_V_per_m2": 2.94, "asymmetry": 0.09, "isotope": "2H", "quadrupole_coupling_size_MHz": 0.203, "highest_NQR_line_MHz": 0.157}, "H2": {"Vzz_1e21_V_per_m2": 2.69, "asymmetry": 0.04, "isotope": "2H", "quadrupole_coupling_size_MHz": 0.186, "highest_NQR_line_MHz": 0.142}, "H3": {"Vzz_1e21_V_per_m2": 2.88, "asymmetry": 0.1, "isotope": "2H", "quadrupole_coupling_size_MHz": 0.199, "highest_NQR_line_MHz": 0.154}, "H4": {"Vzz_1e21_V_per_m2": 2.79, "asymmetry": 0.07, "isotope": "2H", "quadrupole_coupling_size_MHz": 0.193, "highest_NQR_line_MHz": 0.148}, "H5": {"Vzz_1e21_V_per_m2": 2.9, "asymmetry": 0.07, "isotope": "2H", "quadrupole_coupling_size_MHz": 0.2, "highest_NQR_line_MHz": 0.153}, "H6": {"Vzz_1e21_V_per_m2": 2.69, "asymmetry": 0.05, "isotope": "2H", "quadrupole_coupling_size_MHz": 0.186, "highest_NQR_line_MHz": 0.142}, "H7": {"Vzz_1e21_V_per_m2": 2.66, "asymmetry": 0.05, "isotope": "2H", "quadrupole_coupling_size_MHz": 0.184, "highest_NQR_line_MHz": 0.14}, "H8": {"Vzz_1e21_V_per_m2": 2.89, "asymmetry": 0.06, "isotope": "2H", "quadrupole_coupling_size_MHz": 0.2, "highest_NQR_line_MHz": 0.153}, "Fe1": {"Vzz_1e21_V_per_m2": -4.65, "asymmetry": 0.3}, "Fe2": {"Vzz_1e21_V_per_m2": -3.67, "asymmetry": 0.6}, "C1": {"Vzz_1e21_V_per_m2": -2.81, "asymmetry": 0.25}, "C2": {"Vzz_1e21_V_per_m2": 2.12, "asymmetry": 0.17}, "C3": {"Vzz_1e21_V_per_m2": -6.6, "asymmetry": 0.11}, "C4": {"Vzz_1e21_V_per_m2": -2.84, "asymmetry": 0.79}, "C5": {"Vzz_1e21_V_per_m2": -6.71, "asymmetry": 0.1}, "C6": {"Vzz_1e21_V_per_m2": 2.11, "asymmetry": 0.2}, "C7": {"Vzz_1e21_V_per_m2": -2.8, "asymmetry": 0.88}, "C8": {"Vzz_1e21_V_per_m2": -6.66, "asymmetry": 0.1}, "C9": {"Vzz_1e21_V_per_m2": 2.7, "asymmetry": 0.18}, "C10": {"Vzz_1e21_V_per_m2": -6.68, "asymmetry": 0.04}, "C11": {"Vzz_1e21_V_per_m2": -6.7, "asymmetry": 0.1}, "C12": {"Vzz_1e21_V_per_m2": 2.5, "asymmetry": 0.15}, "C13": {"Vzz_1e21_V_per_m2": -3.19, "asymmetry": 0.99}, "C14": {"Vzz_1e21_V_per_m2": -6.62, "asymmetry": 0.06}, "O1": {"Vzz_1e21_V_per_m2": 1.46, "asymmetry": 0.17, "isotope": "17O", "quadrupole_coupling_size_MHz": 0.901, "highest_NQR_line_MHz": 0.269}, "O2": {"Vzz_1e21_V_per_m2": 1.33, "asymmetry": 0.43, "isotope": "17O", "quadrupole_coupling_size_MHz": 0.825, "highest_NQR_line_MHz": 0.239}, "O3": {"Vzz_1e21_V_per_m2": -1.28, "asymmetry": 0.93, "isotope": "17O", "quadrupole_coupling_size_MHz": 0.794, "highest_NQR_line_MHz": 0.212}, "O4": {"Vzz_1e21_V_per_m2": -1.59, "asymmetry": 0.59, "isotope": "17O", "quadrupole_coupling_size_MHz": 0.983, "highest_NQR_line_MHz": 0.279}, "O5": {"Vzz_1e21_V_per_m2": -1.32, "asymmetry": 0.81, "isotope": "17O", "quadrupole_coupling_size_MHz": 0.816, "highest_NQR_line_MHz": 0.223}, "O6": {"Vzz_1e21_V_per_m2": -1.31, "asymmetry": 0.65, "isotope": "17O", "quadrupole_coupling_size_MHz": 0.813, "highest_NQR_line_MHz": 0.228}, "S1": {"Vzz_1e21_V_per_m2": 13.2, "asymmetry": 0.77, "isotope": "33S", "quadrupole_coupling_size_MHz": 22.1, "highest_NQR_line_MHz": 12.1}, "S2": {"Vzz_1e21_V_per_m2": 13.3, "asymmetry": 0.82, "isotope": "33S", "quadrupole_coupling_size_MHz": 22.3, "highest_NQR_line_MHz": 12.3}, "Br": {"Vzz_1e21_V_per_m2": 73.6, "asymmetry": 0.1, "Vzz_axis": "towards a neighbouring C", "isotope": "79Br", "quadrupole_coupling_size_MHz": 549, "highest_NQR_line_MHz": 275}}}, "ground_state": {"method": "r²SCAN+rVV10", "program": "dft", "energy_above_hull_meV_per_atom": 312, "magnetic_order": "none"}, "notes_on_the_results": {"notes": ["By Löwdin's projections, Br's p orbital along the axis of Vzz holds 1.21 electrons, and the two across it 1.95 each on average. These counts move charge from anions to cations, so they compare only between sites with like neighbours, and to about 0.03 electron. In our tests such counts followed large changes of a gradient, but not always those of about 10%.", "Where the asymmetry is near 1, Vzz's sign and axis say little.", "The remaining notes are on the crystal's structure and ground state.", "In our tests on crystals of molecules, so narrow a gap in r²SCAN+rVV10 was typically 40 to 50% narrower than HSE06's."]}, "run_times": {"this_property": ["r²SCAN+rVV10 single point with electric field gradients (68 atoms, 45 k-points): 92 s on 16 vCPUs (Intel Xeon).", "r²SCAN+rVV10 single point (68 atoms, 45 k-points): 1.7 min on 16 vCPUs (Intel Xeon).", "Together these used 52 vCPU-minutes."]}}